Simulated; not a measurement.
{"material": "monolayer WSe₂ on TaC(100)", "family": "contacts to monolayer semiconductors", "design": {"channel": "WSe2", "contact": "TaC", "face": null}, "system": "monolayer WSe₂ on TaC(100)", "channel": "WSe₂", "contact": "TaC", "contact_structure": "rock salt", "contact_face": "(100)", "method": "One unstrained sheet on a slab of the contact, relaxed in r²SCAN+rVV10 by our DFT code, with 0.1 eV of Gaussian smearing, from a structure that the learned potential PET-MAD had chosen and relaxed. The free sheet's HSE06 band edges, with spin–orbit shifts from r²SCAN in VASP, are placed by the electrostatic potential at the sheet's innermost atoms. The values are the cells' weighted mean.", "check_against_measurements": {"summary": "Against published spectra of 18 monolayers on clean conductors (such as those of Bruix et al.), hole barriers were 0.20 eV off (root mean square, and 0.64 at worst), and the change from one channel to another 0.13 eV off, while three monolayer transistors' electron barriers (Xing et al. and Liu et al.) were 0.16 to 0.63 eV under the calculated ones. The change from one contact to another is much less sure: in those spectra it was 0.23 eV off, no better than predicting no change (0.20), and in devices, mostly of thicker flakes that were calculated as one sheet, it was 0.34 eV off against 0.42, a gain that rests on one laboratory's series, with only 5 of 14 large calculated changes measured at half their size or more. One more measured contact gave no result, as its relaxation didn't settle. A later comparison, with one spectrum each of MoSSe, WSSe, PtTe₂, phosphorene, arsenene and PbI₂ (such as that of Sakano et al.), was worse: their hole barriers were 0.38 eV off (0.73 for phosphorene), and a change of channel 0.41 eV, against 0.73 for predicting none. Beyond those, only the dichalcogenides of Mo and W, PtSe₂, InSe and GaSe were compared. The other properties, the metallic compounds and most of the other contacts weren't.", "properties": {"electron barrier": {"bar": "missed, with an error of 0.23 eV in a change of contact in spectra, against 0.20 for predicting no change, though it met the bar in devices and, over all the spectra, for a change of channel", "least_change_taken_as_resolved": "0.45 eV"}, "hole barrier": {"bar": "missed, with an error of 0.23 eV in a change of contact in spectra, against 0.20 for predicting no change, though it met the bar in devices and, over all the spectra, for a change of channel", "least_change_taken_as_resolved": "0.45 eV"}}, "failed": {"a barrier's change between two contacts, against spectra": "an error in a change of 0.23 eV, against a bar of 0.40 and 0.20 for predicting no change, though it beat that against devices"}}, "limits": "This is an ideal, clean and static contact to an undoped sheet, unlike a metal that is evaporated straight onto one. The free sheet's edges are moved rigidly, which leaves out the contact's screening of the gap and the mixing of their states. Barriers read from transistors can be far lower. Only pure Fe, Co and Ni have spin, and no charge density wave is looked for. The sheet can shift one thin slab's work function by up to about 0.3 eV.", "caution": "Some of these results are doubtful; see the notes after them.", "definitions": "The electron barrier is the sheet's conduction edge less the Fermi level, and the hole barrier the Fermi level less its valence edge. The spacing is between the two facing planes of atoms. The work of separation parts the two without letting either relax.", "free_sheet": {"structure": "2H", "lattice_A": [3.299, 3.299], "ionisation_energy_eV": 5.229, "electron_affinity_eV": 3.48}, "values": {"electron_barrier_eV": 0.34, "hole_barrier_eV": 1.409, "work_function_of_slab_underside_eV": 3.633, "vacuum_level_change_on_adding_sheet_eV": 0.205, "rigid_work_of_separation_J_per_m2": 0.574, "spacing_between_outer_planes_A": 3.158}, "cells": [{"contact_thickness": "4 planes", "contact_strains": [0.0285, -0.0103], "area_A2": 141.36, "weight": 0.5, "values": {"electron_barrier_eV": 0.31, "hole_barrier_eV": 1.44, "work_function_of_slab_underside_eV": 3.585, "vacuum_level_change_on_adding_sheet_eV": 0.224, "rigid_work_of_separation_J_per_m2": 0.561, "spacing_between_outer_planes_A": 3.183}, "largest_force_eV_per_A": 0.036, "structure_from_learned_potential": {"cell_A": [[-4.948, -8.57, 0.0], [11.546, -8.57, 0.0], [0.0, 0.0, 27.389]], "symbols": ["W", "Se", "Se", "W", "Se", "Se", "W", "Se", "Se", "W", "Se", "Se", "W", "Se", "Se", "W", "Se", "Se", "W", "Se", "Se", "W", "Se", "Se", "W", "Se", "Se", "W", "Se", "Se", "W", "Se", "Se", "W", "Se", "Se", "W", "Se", "Se", "W", "Se", "Se", "W", "Se", "Se", "Ta", "Ta", "Ta", "Ta", "Ta", "Ta", "Ta", "Ta", "Ta", "Ta", "Ta", "Ta", "Ta", "Ta", "C", "C", "C", "C", "C", "C", "C", "C", "C", "C", "C", "C", "C", "C", "Ta", "Ta", "Ta", "Ta", "Ta", "Ta", "Ta", "Ta", "Ta", "Ta", "Ta", "Ta", "Ta", "Ta", "C", "C", "C", "C", "C", "C", "C", "C", "C", "C", "C", "C", "C", "C", "Ta", "Ta", "Ta", "Ta", "Ta", "Ta", "Ta", "Ta", "Ta", "Ta", "Ta", "Ta", "Ta", "Ta", "C", "C", "C", "C", "C", "C", "C", "C", "C", "C", "C", "C", "C", "C", "Ta", "Ta", "Ta", "Ta", "Ta", "Ta", "Ta", "Ta", "Ta", "Ta", "Ta", "Ta", "Ta", "Ta", "C", "C", "C", "C", "C", "C", "C", "C", "C", "C", "C", "C", "C", "C"], "positions_A": [[6.507, -26.196, 18.637], [6.533, -24.316, 20.344], [6.483, -24.261, 17.022], [4.856, -23.346, 18.722], [4.865, -21.442, 20.386], [4.87, -21.449, 17.065], [3.204, -20.512, 18.706], [3.168, -18.598, 20.356], [3.21, -18.63, 17.021], [11.45, -29.089, 18.639], [11.422, -27.174, 20.291], [11.45, -27.2, 16.943], [9.795, -26.216, 18.597], [9.813, -24.322, 20.294], [9.782, -24.289, 16.97], [8.158, -23.336, 18.661], [8.196, -21.442, 20.34], [8.156, -21.419, 17.014], [6.517, -20.488, 18.706], [6.506, -18.593, 20.381], [6.498, -18.583, 17.05], [4.841, -17.66, 18.704], [4.82, -15.747, 20.365], [4.86, -15.771, 17.047], [13.083, -26.236, 18.638], [13.073, -24.323, 20.307], [13.098, -24.338, 16.986], [11.448, -23.355, 18.622], [11.477, -21.447, 20.288], [11.463, -21.451, 16.954], [9.823, -20.48, 18.64], [9.836, -18.594, 20.331], [9.783, -18.55, 16.992], [8.153, -17.637, 18.703], [8.154, -15.743, 20.389], [8.148, -15.726, 17.072], [6.493, -14.799, 18.72], [6.477, -12.877, 20.362], [6.535, -12.926, 17.035], [14.738, -23.375, 18.658], [14.734, -21.45, 20.301], [14.779, -21.498, 16.968], [13.112, -20.498, 18.599], [13.114, -18.6, 20.276], [13.083, -18.578, 16.925], [-1.771, -9.192, 13.618], [-1.171, -6.127, 13.614], [-0.591, -3.061, 13.612], [0.001, -0.002, 13.614], [1.416, -9.797, 13.629], [2.014, -6.739, 13.615], [2.58, -3.68, 13.615], [4.0, -13.461, 13.618], [4.607, -10.399, 13.626], [5.196, -7.344, 13.616], [5.76, -4.287, 13.619], [7.189, -14.075, 13.616], [7.785, -11.009, 13.617], [8.373, -7.954, 13.613], [9.665, -9.791, 13.804], [5.308, -15.298, 13.795], [5.889, -12.236, 13.799], [6.488, -9.175, 13.806], [1.294, -1.844, 13.807], [-3.06, -7.35, 13.795], [9.066, -12.856, 13.797], [3.883, -5.513, 13.802], [-0.475, -11.026, 13.808], [0.119, -7.968, 13.798], [0.697, -4.906, 13.8], [7.073, -6.115, 13.8], [2.709, -11.628, 13.803], [3.303, -8.573, 13.802], [1.296, -1.836, 11.464], [-3.063, -7.346, 11.464], [9.072, -12.856, 11.464], [9.661, -9.795, 11.464], [-0.471, -11.019, 11.464], [0.118, -7.958, 11.464], [0.707, -4.897, 11.464], [7.069, -6.122, 11.464], [2.71, -11.631, 11.464], [3.299, -8.57, 11.464], [3.888, -5.51, 11.464], [5.302, -15.304, 11.464], [5.891, -12.244, 11.464], [6.48, -9.183, 11.464], [7.776, -11.019, 11.56], [8.365, -7.958, 11.56], [4.006, -13.468, 11.56], [4.595, -10.407, 11.56], [-0.589, -3.061, 11.56], [-4.948, -8.57, 11.56], [7.187, -14.08, 11.56], [2.003, -6.734, 11.56], [2.592, -3.673, 11.56], [-1.767, -9.183, 11.56], [-1.178, -6.122, 11.56], [5.184, -7.346, 11.56], [0.825, -12.856, 11.56], [1.414, -9.795, 11.56], [-0.589, -3.061, 9.359], [-4.948, -8.57, 9.359], [7.187, -14.08, 9.359], [7.776, -11.019, 9.359], [2.592, -3.673, 9.359], [-1.767, -9.183, 9.359], [-1.178, -6.122, 9.359], [5.184, -7.346, 9.359], [5.773, -4.285, 9.359], [1.414, -9.795, 9.359], [2.003, -6.734, 9.359], [8.365, -7.958, 9.359], [4.006, -13.468, 9.359], [4.595, -10.407, 9.359], [5.891, -12.244, 9.25], [6.48, -9.183, 9.25], [7.069, -6.122, 9.25], [2.71, -11.631, 9.25], [9.072, -12.856, 9.25], [9.661, -9.795, 9.25], [5.302, -15.304, 9.25], [0.118, -7.958, 9.25], [0.707, -4.897, 9.25], [1.296, -1.836, 9.25], [-3.063, -7.346, 9.25], [3.299, -8.57, 9.25], [3.888, -5.51, 9.25], [-0.471, -11.019, 9.25], [9.072, -12.856, 7.206], [9.661, -9.795, 7.206], [5.302, -15.304, 7.206], [5.891, -12.244, 7.206], [0.707, -4.897, 7.206], [1.296, -1.836, 7.206], [-3.063, -7.346, 7.206], [3.299, -8.57, 7.206], [3.888, -5.51, 7.206], [-0.471, -11.019, 7.206], [0.118, -7.958, 7.206], [6.48, -9.183, 7.206], [7.069, -6.122, 7.206], [2.71, -11.631, 7.206], [4.006, -13.468, 7.0], [4.595, -10.407, 7.0], [5.184, -7.346, 7.0], [5.773, -4.285, 7.0], [7.187, -14.08, 7.0], [7.776, -11.019, 7.0], [8.365, -7.958, 7.0], [-1.767, -9.183, 7.0], [-1.178, -6.122, 7.0], [-0.589, -3.061, 7.0], [11.546, -8.57, 7.0], [1.414, -9.795, 7.0], [2.003, -6.734, 7.0], [2.592, -3.673, 7.0]]}, "structure_after_dft": {"cell_A": [[-4.948, -8.57, 0.0], [11.546, -8.57, 0.0], [0.0, 0.0, 27.389]], "symbols": ["W", "Se", "Se", "W", "Se", "Se", "W", "Se", "Se", "W", "Se", "Se", "W", "Se", "Se", "W", "Se", "Se", "W", "Se", "Se", "W", "Se", "Se", "W", "Se", "Se", "W", "Se", "Se", "W", "Se", "Se", "W", "Se", "Se", "W", "Se", "Se", "W", "Se", "Se", "W", "Se", "Se", "Ta", "Ta", "Ta", "Ta", "Ta", "Ta", "Ta", "Ta", "Ta", "Ta", "Ta", "Ta", "Ta", "Ta", "C", "C", "C", "C", "C", "C", "C", "C", "C", "C", "C", "C", "C", "C", "Ta", "Ta", "Ta", "Ta", "Ta", "Ta", "Ta", "Ta", "Ta", "Ta", "Ta", "Ta", "Ta", "Ta", "C", "C", "C", "C", "C", "C", "C", "C", "C", "C", "C", "C", "C", "C", "Ta", "Ta", "Ta", "Ta", "Ta", "Ta", "Ta", "Ta", "Ta", "Ta", "Ta", "Ta", "Ta", "Ta", "C", "C", "C", "C", "C", "C", "C", "C", "C", "C", "C", "C", "C", "C", "Ta", "Ta", "Ta", "Ta", "Ta", "Ta", "Ta", "Ta", "Ta", "Ta", "Ta", "Ta", "Ta", "Ta", "C", "C", "C", "C", "C", "C", "C", "C", "C", "C", "C", "C", "C", "C"], "positions_A": [[6.508, -26.184, 18.548], [6.54, -24.308, 20.258], [6.472, -24.243, 16.929], [4.857, -23.34, 18.65], [4.872, -21.435, 20.306], [4.875, -21.446, 16.977], [3.209, -20.514, 18.628], [3.163, -18.593, 20.263], [3.214, -18.642, 16.923], [11.458, -29.094, 18.551], [11.421, -27.17, 20.187], [11.45, -27.206, 16.846], [9.798, -26.207, 18.499], [9.818, -24.316, 20.192], [9.773, -24.274, 16.862], [8.161, -23.325, 18.573], [8.21, -21.433, 20.247], [8.161, -21.405, 16.914], [6.524, -20.483, 18.627], [6.505, -18.586, 20.292], [6.501, -18.577, 16.953], [4.841, -17.659, 18.621], [4.813, -15.748, 20.282], [4.862, -15.776, 16.953], [13.086, -26.236, 18.543], [13.069, -24.323, 20.208], [13.096, -24.339, 16.876], [11.453, -23.349, 18.524], [11.487, -21.443, 20.182], [11.476, -21.441, 16.845], [9.831, -20.469, 18.547], [9.842, -18.588, 20.235], [9.781, -18.529, 16.892], [8.155, -17.628, 18.623], [8.154, -15.74, 20.314], [8.146, -15.718, 16.986], [6.495, -14.801, 18.646], [6.478, -12.876, 20.278], [6.547, -12.936, 16.944], [14.741, -23.378, 18.57], [14.737, -21.452, 20.202], [14.796, -21.506, 16.864], [13.123, -20.496, 18.502], [13.119, -18.595, 20.17], [13.081, -18.566, 16.83], [-1.771, -9.197, 13.663], [-1.174, -6.13, 13.644], [-0.6, -3.063, 13.642], [0.005, -0.002, 13.647], [1.416, -9.801, 13.678], [2.012, -6.743, 13.648], [2.566, -3.686, 13.647], [3.995, -13.457, 13.659], [4.608, -10.395, 13.674], [5.2, -7.344, 13.646], [5.748, -4.29, 13.658], [7.187, -14.072, 13.648], [7.784, -11.005, 13.654], [8.38, -7.949, 13.643], [9.667, -9.788, 13.799], [5.312, -15.294, 13.789], [5.888, -12.232, 13.791], [6.49, -9.173, 13.798], [1.294, -1.845, 13.798], [-3.058, -7.35, 13.788], [9.064, -12.853, 13.793], [3.882, -5.516, 13.794], [-0.478, -11.029, 13.795], [0.119, -7.971, 13.79], [0.695, -4.908, 13.795], [7.074, -6.114, 13.791], [2.706, -11.628, 13.792], [3.304, -8.574, 13.793], [1.296, -1.836, 11.494], [-3.063, -7.346, 11.494], [9.072, -12.856, 11.494], [9.661, -9.795, 11.494], [-0.471, -11.019, 11.494], [0.118, -7.958, 11.494], [0.707, -4.897, 11.494], [7.069, -6.122, 11.494], [2.71, -11.631, 11.494], [3.299, -8.57, 11.494], [3.888, -5.51, 11.494], [5.302, -15.304, 11.494], [5.891, -12.244, 11.494], [6.48, -9.183, 11.494], [7.776, -11.019, 11.61], [8.365, -7.958, 11.61], [4.006, -13.468, 11.61], [4.595, -10.407, 11.61], [-0.589, -3.061, 11.61], [-4.948, -8.57, 11.61], [7.187, -14.08, 11.61], [2.003, -6.734, 11.61], [2.592, -3.673, 11.61], [-1.767, -9.183, 11.61], [-1.178, -6.122, 11.61], [5.184, -7.346, 11.61], [0.825, -12.856, 11.61], [1.414, -9.795, 11.61], [-0.589, -3.061, 9.409], [-4.948, -8.57, 9.409], [7.187, -14.08, 9.409], [7.776, -11.019, 9.409], [2.592, -3.673, 9.409], [-1.767, -9.183, 9.409], [-1.178, -6.122, 9.409], [5.184, -7.346, 9.409], [5.773, -4.285, 9.409], [1.414, -9.795, 9.409], [2.003, -6.734, 9.409], [8.365, -7.958, 9.409], [4.006, -13.468, 9.409], [4.595, -10.407, 9.409], [5.891, -12.244, 9.283], [6.48, -9.183, 9.283], [7.069, -6.122, 9.283], [2.71, -11.631, 9.283], [9.072, -12.856, 9.283], [9.661, -9.795, 9.283], [5.302, -15.304, 9.283], [0.118, -7.958, 9.283], [0.707, -4.897, 9.283], [1.296, -1.836, 9.283], [-3.063, -7.346, 9.283], [3.299, -8.57, 9.283], [3.888, -5.51, 9.283], [-0.471, -11.019, 9.283], [9.072, -12.856, 7.251], [9.661, -9.795, 7.251], [5.302, -15.304, 7.251], [5.891, -12.244, 7.251], [0.707, -4.897, 7.251], [1.296, -1.836, 7.251], [-3.063, -7.346, 7.251], [3.299, -8.57, 7.251], [3.888, -5.51, 7.251], [-0.471, -11.019, 7.251], [0.118, -7.958, 7.251], [6.48, -9.183, 7.251], [7.069, -6.122, 7.251], [2.71, -11.631, 7.251], [4.006, -13.468, 7.072], [4.595, -10.407, 7.072], [5.184, -7.346, 7.072], [5.773, -4.285, 7.072], [7.187, -14.08, 7.072], [7.776, -11.019, 7.072], [8.365, -7.958, 7.072], [-1.767, -9.183, 7.072], [-1.178, -6.122, 7.072], [-0.589, -3.061, 7.072], [11.546, -8.57, 7.072], [1.414, -9.795, 7.072], [2.003, -6.734, 7.072], [2.592, -3.673, 7.072]]}}, {"contact_thickness": "5 planes", "contact_strains": [0.0285, -0.0103], "area_A2": 141.36, "weight": 0.5, "values": {"electron_barrier_eV": 0.371, "hole_barrier_eV": 1.379, "work_function_of_slab_underside_eV": 3.682, "vacuum_level_change_on_adding_sheet_eV": 0.187, "rigid_work_of_separation_J_per_m2": 0.588, "spacing_between_outer_planes_A": 3.133}, "largest_force_eV_per_A": 0.01, "structure_from_learned_potential": {"cell_A": [[-4.948, -8.57, 0.0], [11.546, -8.57, 0.0], [0.0, 0.0, 29.623]], "symbols": ["W", "Se", "Se", "W", "Se", "Se", "W", "Se", "Se", "W", "Se", "Se", "W", "Se", "Se", "W", "Se", "Se", "W", "Se", "Se", "W", "Se", "Se", "W", "Se", "Se", "W", "Se", "Se", "W", "Se", "Se", "W", "Se", "Se", "W", "Se", "Se", "W", "Se", "Se", "W", "Se", "Se", "Ta", "Ta", "Ta", "Ta", "Ta", "Ta", "Ta", "Ta", "Ta", "Ta", "Ta", "Ta", "Ta", "Ta", "C", "C", "C", "C", "C", "C", "C", "C", "C", "C", "C", "C", "C", "C", "Ta", "Ta", "Ta", "Ta", "Ta", "Ta", "Ta", "Ta", "Ta", "Ta", "Ta", "Ta", "Ta", "Ta", "C", "C", "C", "C", "C", "C", "C", "C", "C", "C", "C", "C", "C", "C", "Ta", "Ta", "Ta", "Ta", "Ta", "Ta", "Ta", "Ta", "Ta", "Ta", "Ta", "Ta", "Ta", "Ta", "C", "C", "C", "C", "C", "C", "C", "C", "C", "C", "C", "C", "C", "C", "Ta", "Ta", "Ta", "Ta", "Ta", "Ta", "Ta", "Ta", "Ta", "Ta", "Ta", "Ta", "Ta", "Ta", "C", "C", "C", "C", "C", "C", "C", "C", "C", "C", "C", "C", "C", "C", "Ta", "Ta", "Ta", "Ta", "Ta", "Ta", "Ta", "Ta", "Ta", "Ta", "Ta", "Ta", "Ta", "Ta", "C", "C", "C", "C", "C", "C", "C", "C", "C", "C", "C", "C", "C", "C"], "positions_A": [[3.402, -17.635, 20.925], [3.37, -15.714, 22.564], [3.421, -15.762, 19.223], [1.748, -14.776, 20.842], [1.74, -12.872, 22.523], [1.74, -12.863, 19.192], [0.104, -11.894, 20.86], [0.143, -9.996, 22.544], [0.109, -9.975, 19.222], [8.356, -20.457, 20.918], [8.386, -18.564, 22.603], [8.356, -18.541, 19.284], [6.711, -17.616, 20.959], [6.691, -15.709, 22.614], [6.715, -15.729, 19.284], [5.042, -14.784, 20.91], [5.014, -12.87, 22.571], [5.052, -12.894, 19.245], [3.392, -11.917, 20.867], [3.404, -10.001, 22.527], [3.423, -10.023, 19.203], [1.772, -9.034, 20.852], [1.788, -7.138, 22.529], [1.747, -7.113, 19.181], [10.021, -17.597, 20.913], [10.034, -15.706, 22.593], [9.997, -15.681, 19.259], [8.353, -14.765, 20.946], [8.335, -12.863, 22.618], [8.349, -12.864, 19.298], [6.687, -11.924, 20.929], [6.675, -10.002, 22.575], [6.733, -10.048, 19.252], [5.058, -9.059, 20.86], [5.047, -7.144, 22.511], [5.06, -7.165, 19.16], [3.41, -6.181, 20.834], [3.427, -4.297, 22.539], [3.378, -4.244, 19.208], [11.662, -14.744, 20.897], [11.674, -12.862, 22.598], [11.632, -12.815, 19.273], [9.997, -11.906, 20.962], [9.994, -9.997, 22.622], [10.022, -10.016, 19.305], [-1.772, -9.189, 15.838], [-1.185, -6.13, 15.842], [-0.585, -3.065, 15.841], [0.002, 0.004, 15.839], [1.405, -9.8, 15.841], [1.994, -6.742, 15.851], [2.602, -3.681, 15.843], [4.019, -13.462, 15.842], [4.589, -10.405, 15.841], [5.186, -7.344, 15.854], [5.788, -4.285, 15.845], [7.19, -14.078, 15.839], [7.776, -11.014, 15.84], [8.373, -7.948, 15.845], [9.658, -9.792, 16.025], [5.304, -15.298, 16.036], [5.901, -12.236, 16.03], [6.48, -9.175, 16.029], [1.289, -1.844, 16.025], [-3.068, -7.352, 16.036], [9.078, -12.856, 16.029], [3.889, -5.515, 16.034], [-0.476, -11.027, 16.03], [0.109, -7.968, 16.041], [0.709, -4.907, 16.032], [7.073, -6.117, 16.036], [2.714, -11.629, 16.032], [3.295, -8.572, 16.036], [1.296, -1.836, 13.706], [-3.063, -7.346, 13.706], [9.072, -12.856, 13.706], [9.661, -9.795, 13.706], [-0.471, -11.019, 13.706], [0.118, -7.958, 13.706], [0.707, -4.897, 13.706], [7.069, -6.122, 13.706], [2.71, -11.631, 13.706], [3.299, -8.57, 13.706], [3.888, -5.51, 13.706], [5.302, -15.304, 13.706], [5.891, -12.244, 13.706], [6.48, -9.183, 13.706], [7.776, -11.019, 13.769], [8.365, -7.958, 13.769], [4.006, -13.468, 13.769], [4.595, -10.407, 13.769], [-0.589, -3.061, 13.769], [-4.948, -8.57, 13.769], [7.187, -14.08, 13.769], [2.003, -6.734, 13.769], [2.592, -3.673, 13.769], [-1.767, -9.183, 13.769], [-1.178, -6.122, 13.769], [5.184, -7.346, 13.769], [0.825, -12.856, 13.769], [1.414, -9.795, 13.769], [-0.589, -3.061, 11.517], [-4.948, -8.57, 11.517], [7.187, -14.08, 11.517], [7.776, -11.019, 11.517], [2.592, -3.673, 11.517], [-1.767, -9.183, 11.517], [-1.178, -6.122, 11.517], [5.184, -7.346, 11.517], [5.773, -4.285, 11.517], [1.414, -9.795, 11.517], [2.003, -6.734, 11.517], [8.365, -7.958, 11.517], [4.006, -13.468, 11.517], [4.595, -10.407, 11.517], [5.891, -12.244, 11.521], [6.48, -9.183, 11.521], [7.069, -6.122, 11.521], [2.71, -11.631, 11.521], [9.072, -12.856, 11.521], [9.661, -9.795, 11.521], [5.302, -15.304, 11.521], [0.118, -7.958, 11.521], [0.707, -4.897, 11.521], [1.296, -1.836, 11.521], [-3.063, -7.346, 11.521], [3.299, -8.57, 11.521], [3.888, -5.51, 11.521], [-0.471, -11.019, 11.521], [9.072, -12.856, 9.351], [9.661, -9.795, 9.351], [5.302, -15.304, 9.351], [5.891, -12.244, 9.351], [0.707, -4.897, 9.351], [1.296, -1.836, 9.351], [-3.063, -7.346, 9.351], [3.299, -8.57, 9.351], [3.888, -5.51, 9.351], [-0.471, -11.019, 9.351], [0.118, -7.958, 9.351], [6.48, -9.183, 9.351], [7.069, -6.122, 9.351], [2.71, -11.631, 9.351], [4.006, -13.468, 9.269], [4.595, -10.407, 9.269], [5.184, -7.346, 9.269], [5.773, -4.285, 9.269], [7.187, -14.08, 9.269], [7.776, -11.019, 9.269], [8.365, -7.958, 9.269], [-1.767, -9.183, 9.269], [-1.178, -6.122, 9.269], [-0.589, -3.061, 9.269], [11.546, -8.57, 9.269], [1.414, -9.795, 9.269], [2.003, -6.734, 9.269], [2.592, -3.673, 9.269], [7.187, -14.08, 7.212], [7.776, -11.019, 7.212], [8.365, -7.958, 7.212], [4.006, -13.468, 7.212], [-1.178, -6.122, 7.212], [-0.589, -3.061, 7.212], [11.546, -8.57, 7.212], [1.414, -9.795, 7.212], [2.003, -6.734, 7.212], [2.592, -3.673, 7.212], [-1.767, -9.183, 7.212], [4.595, -10.407, 7.212], [5.184, -7.346, 7.212], [5.773, -4.285, 7.212], [7.069, -6.122, 7.0], [2.71, -11.631, 7.0], [3.299, -8.57, 7.0], [3.888, -5.51, 7.0], [5.302, -15.304, 7.0], [5.891, -12.244, 7.0], [6.48, -9.183, 7.0], [1.296, -1.836, 7.0], [-3.063, -7.346, 7.0], [9.072, -12.856, 7.0], [9.661, -9.795, 7.0], [-0.471, -11.019, 7.0], [0.118, -7.958, 7.0], [0.707, -4.897, 7.0]]}, "structure_after_dft": {"cell_A": [[-4.948, -8.57, 0.0], [11.546, -8.57, 0.0], [0.0, 0.0, 29.623]], "symbols": ["W", "Se", "Se", "W", "Se", "Se", "W", "Se", "Se", "W", "Se", "Se", "W", "Se", "Se", "W", "Se", "Se", "W", "Se", "Se", "W", "Se", "Se", "W", "Se", "Se", "W", "Se", "Se", "W", "Se", "Se", "W", "Se", "Se", "W", "Se", "Se", "W", "Se", "Se", "W", "Se", "Se", "Ta", "Ta", "Ta", "Ta", "Ta", "Ta", "Ta", "Ta", "Ta", "Ta", "Ta", "Ta", "Ta", "Ta", "C", "C", "C", "C", "C", "C", "C", "C", "C", "C", "C", "C", "C", "C", "Ta", "Ta", "Ta", "Ta", "Ta", "Ta", "Ta", "Ta", "Ta", "Ta", "Ta", "Ta", "Ta", "Ta", "C", "C", "C", "C", "C", "C", "C", "C", "C", "C", "C", "C", "C", "C", "Ta", "Ta", "Ta", "Ta", "Ta", "Ta", "Ta", "Ta", "Ta", "Ta", "Ta", "Ta", "Ta", "Ta", "C", "C", "C", "C", "C", "C", "C", "C", "C", "C", "C", "C", "C", "C", "Ta", "Ta", "Ta", "Ta", "Ta", "Ta", "Ta", "Ta", "Ta", "Ta", "Ta", "Ta", "Ta", "Ta", "C", "C", "C", "C", "C", "C", "C", "C", "C", "C", "C", "C", "C", "C", "Ta", "Ta", "Ta", "Ta", "Ta", "Ta", "Ta", "Ta", "Ta", "Ta", "Ta", "Ta", "Ta", "Ta", "C", "C", "C", "C", "C", "C", "C", "C", "C", "C", "C", "C", "C", "C"], "positions_A": [[3.409, -17.646, 20.828], [3.362, -15.71, 22.44], [3.435, -15.792, 19.096], [1.754, -14.778, 20.705], [1.735, -12.871, 22.379], [1.721, -12.862, 19.042], [0.102, -11.881, 20.726], [0.165, -9.988, 22.408], [0.117, -9.956, 19.078], [8.356, -20.441, 20.814], [8.409, -18.553, 22.5], [8.358, -18.524, 19.174], [6.719, -17.615, 20.871], [6.69, -15.7, 22.508], [6.725, -15.736, 19.17], [5.043, -14.79, 20.798], [4.997, -12.872, 22.451], [5.049, -12.911, 19.116], [3.39, -11.922, 20.733], [3.41, -10.004, 22.387], [3.448, -10.03, 19.054], [1.789, -9.026, 20.714], [1.808, -7.132, 22.386], [1.753, -7.091, 19.04], [10.035, -17.583, 20.799], [10.051, -15.696, 22.476], [10.002, -15.654, 19.133], [8.358, -14.759, 20.847], [8.326, -12.862, 22.523], [8.349, -12.864, 19.192], [6.684, -11.933, 20.826], [6.671, -10.007, 22.465], [6.758, -10.068, 19.133], [5.072, -9.067, 20.732], [5.052, -7.141, 22.364], [5.071, -7.174, 19.02], [3.418, -6.167, 20.694], [3.438, -4.291, 22.407], [3.354, -4.214, 19.069], [11.671, -14.728, 20.78], [11.683, -12.858, 22.495], [11.621, -12.787, 19.162], [9.996, -11.903, 20.876], [9.999, -9.994, 22.534], [10.034, -10.021, 19.208], [-1.785, -9.196, 15.888], [-1.192, -6.14, 15.907], [-0.582, -3.069, 15.901], [-0.005, 0.007, 15.894], [1.391, -9.804, 15.895], [1.982, -6.751, 15.932], [2.611, -3.689, 15.914], [4.035, -13.453, 15.902], [4.581, -10.399, 15.902], [5.178, -7.338, 15.938], [5.805, -4.284, 15.915], [7.196, -14.075, 15.894], [7.774, -11.006, 15.9], [8.369, -7.934, 15.92], [9.656, -9.788, 16.048], [5.306, -15.294, 16.058], [5.907, -12.23, 16.052], [6.477, -9.17, 16.046], [1.285, -1.847, 16.052], [-3.071, -7.351, 16.059], [9.084, -12.855, 16.048], [3.891, -5.518, 16.05], [-0.478, -11.03, 16.054], [0.104, -7.971, 16.059], [0.71, -4.911, 16.048], [7.076, -6.115, 16.054], [2.717, -11.627, 16.055], [3.29, -8.57, 16.051], [1.296, -1.836, 13.798], [-3.063, -7.346, 13.798], [9.072, -12.856, 13.798], [9.661, -9.795, 13.798], [-0.471, -11.019, 13.798], [0.118, -7.958, 13.798], [0.707, -4.897, 13.798], [7.069, -6.122, 13.798], [2.71, -11.631, 13.798], [3.299, -8.57, 13.798], [3.888, -5.51, 13.798], [5.302, -15.304, 13.798], [5.891, -12.244, 13.798], [6.48, -9.183, 13.798], [7.776, -11.019, 13.801], [8.365, -7.958, 13.801], [4.006, -13.468, 13.801], [4.595, -10.407, 13.801], [-0.589, -3.061, 13.801], [-4.948, -8.57, 13.801], [7.187, -14.08, 13.801], [2.003, -6.734, 13.801], [2.592, -3.673, 13.801], [-1.767, -9.183, 13.801], [-1.178, -6.122, 13.801], [5.184, -7.346, 13.801], [0.825, -12.856, 13.801], [1.414, -9.795, 13.801], [-0.589, -3.061, 11.574], [-4.948, -8.57, 11.574], [7.187, -14.08, 11.574], [7.776, -11.019, 11.574], [2.592, -3.673, 11.574], [-1.767, -9.183, 11.574], [-1.178, -6.122, 11.574], [5.184, -7.346, 11.574], [5.773, -4.285, 11.574], [1.414, -9.795, 11.574], [2.003, -6.734, 11.574], [8.365, -7.958, 11.574], [4.006, -13.468, 11.574], [4.595, -10.407, 11.574], [5.891, -12.244, 11.577], [6.48, -9.183, 11.577], [7.069, -6.122, 11.577], [2.71, -11.631, 11.577], [9.072, -12.856, 11.577], [9.661, -9.795, 11.577], [5.302, -15.304, 11.577], [0.118, -7.958, 11.577], [0.707, -4.897, 11.577], [1.296, -1.836, 11.577], [-3.063, -7.346, 11.577], [3.299, -8.57, 11.577], [3.888, -5.51, 11.577], [-0.471, -11.019, 11.577], [9.072, -12.856, 9.363], [9.661, -9.795, 9.363], [5.302, -15.304, 9.363], [5.891, -12.244, 9.363], [0.707, -4.897, 9.363], [1.296, -1.836, 9.363], [-3.063, -7.346, 9.363], [3.299, -8.57, 9.363], [3.888, -5.51, 9.363], [-0.471, -11.019, 9.363], [0.118, -7.958, 9.363], [6.48, -9.183, 9.363], [7.069, -6.122, 9.363], [2.71, -11.631, 9.363], [4.006, -13.468, 9.35], [4.595, -10.407, 9.35], [5.184, -7.346, 9.35], [5.773, -4.285, 9.35], [7.187, -14.08, 9.35], [7.776, -11.019, 9.35], [8.365, -7.958, 9.35], [-1.767, -9.183, 9.35], [-1.178, -6.122, 9.35], [-0.589, -3.061, 9.35], [11.546, -8.57, 9.35], [1.414, -9.795, 9.35], [2.003, -6.734, 9.35], [2.592, -3.673, 9.35], [7.187, -14.08, 7.261], [7.776, -11.019, 7.261], [8.365, -7.958, 7.261], [4.006, -13.468, 7.261], [-1.178, -6.122, 7.261], [-0.589, -3.061, 7.261], [11.546, -8.57, 7.261], [1.414, -9.795, 7.261], [2.003, -6.734, 7.261], [2.592, -3.673, 7.261], [-1.767, -9.183, 7.261], [4.595, -10.407, 7.261], [5.184, -7.346, 7.261], [5.773, -4.285, 7.261], [7.069, -6.122, 7.075], [2.71, -11.631, 7.075], [3.299, -8.57, 7.075], [3.888, -5.51, 7.075], [5.302, -15.304, 7.075], [5.891, -12.244, 7.075], [6.48, -9.183, 7.075], [1.296, -1.836, 7.075], [-3.063, -7.346, 7.075], [9.072, -12.856, 7.075], [9.661, -9.795, 7.075], [-0.471, -11.019, 7.075], [0.118, -7.958, 7.075], [0.707, -4.897, 7.075]]}}], "notes_on_the_results": {"notes": ["some of the sheet's atoms lie about a bond's length from the contact's, so mixed states may lie in its gap"]}, "run_times": ["starting structure from the learned potential PET-MAD, 2 runs (157 to 185 atoms): 98 to 106 s each on 16 vCPUs (AMD EPYC).", "r²SCAN+rVV10 relaxation in our DFT code, 2 runs (157 to 185 atoms): 835 to 1,063 s each on 60 vCPUs (AMD EPYC).", "r²SCAN+rVV10 single point in our DFT code, 2 runs (157 to 185 atoms): 275 to 313 s each on 60 vCPUs (AMD EPYC).", "r²SCAN+rVV10 single points on the whole and its two parts in our DFT code, 2 runs (157 to 185 atoms): 176 to 282 s each on 60 vCPUs (AMD EPYC)."]}